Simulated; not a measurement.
{"formula": "Cs5TcO4F2", "space_group": "Amm2", "property": "electric field gradients and quadrupole couplings", "method": {"name": "r²SCAN+rVV10", "program": "dft", "known_error": "In our tests on 74 crystals, none a known magnet or with a U, 83 quadrupole couplings lay typically 10% from the measured ones, but small ones can be far off, and in four salts with nearly degenerate d orbitals Fe's Mössbauer splittings were mostly 1.6 to 3 times too large."}, "notes": ["The gradients are for atoms at rest. Vzz is the tensor's principal value of largest size. A coupling is the size of eQVzz/h, for the isotope's tabulated quadrupole moment Q (Stone, IAEA, INDC(NDS)-0833, 2021). A site's number counts its element's sites in the structure's order.", "The gradients are those of the magnetic state, whose order, uneven filling of the orbitals or slight distortion can give a site a gradient or an asymmetry that the structure's symmetry forbids. Where it makes a site's atoms differ, the largest is given. An NQR line leaves out the hyperfine field of that order, which would split it.", "The remaining notes are on the crystal's structure and ground state.", "Without a U, the gap in r²SCAN+rVV10 of a compound with moments on an open d shell can be several times too narrow.", "r²SCAN+rVV10 can choose the wrong magnetic order, or give one to a crystal that really has none."], "caution": "The crystal's structure or ground state is in some doubt; see the notes after the results.", "structure": {"cell": {"a": 8.402, "b": 10.399, "c": 6.941}, "sites": [["Cs", "2a", 0, 0, 0], ["Cs", "8f", 0.2652, 0.1821, 0.4928], ["Tc", "2b", 0.5, 0, -0.0052], ["O", "4c", 0.3232, 0, 0.1484], ["O", "4e", 0.5, 0.1385, 0.8299], ["F", "4d", 0, 0.2314, 0.7486]], "relaxed_in": "r²SCAN+rVV10", "starting_structure": "a calculated one from the Alexandria database"}, "values": {"sites": {"Cs1": {"Vzz_1e21_V_per_m2": 8.76, "asymmetry": 0.23, "isotope": "133Cs", "quadrupole_coupling_size_MHz": 0.726, "highest_NQR_line_MHz": 0.155}, "Cs2": {"Vzz_1e21_V_per_m2": 10.3, "asymmetry": 0.27, "isotope": "133Cs", "quadrupole_coupling_size_MHz": 0.855, "highest_NQR_line_MHz": 0.182}, "Tc": {"Vzz_1e21_V_per_m2": -3.28, "asymmetry": 0.25, "isotope": "99Tc", "quadrupole_coupling_size_MHz": 10.2, "highest_NQR_line_MHz": 1.7}, "O1": {"Vzz_1e21_V_per_m2": 5.64, "asymmetry": 0.14, "Vzz_axis": "towards a neighbouring Tc", "isotope": "17O", "quadrupole_coupling_size_MHz": 3.49, "highest_NQR_line_MHz": 1.04}, "O2": {"Vzz_1e21_V_per_m2": 6.57, "asymmetry": 0.21, "Vzz_axis": "towards a neighbouring Tc", "isotope": "17O", "quadrupole_coupling_size_MHz": 4.07, "highest_NQR_line_MHz": 1.21}, "F": {"Vzz_1e21_V_per_m2": 0.99, "asymmetry": 0.43}}}, "ground_state": {"method": "r²SCAN+rVV10", "program": "dft", "energy_above_hull_meV_per_atom": 41, "magnetic_order": "antiferromagnetic", "kind_of_order_is_decided_in_this_method": false}, "notes_on_the_results": {"notes": ["By Löwdin's projections, O1's p orbital along the axis of Vzz holds 1.49 electrons, and the two across it 1.69 each on average; O2's p orbital along the axis of Vzz holds 1.48 electrons, and the two across it 1.69 each on average. These counts move charge from anions to cations, so they compare only between sites with like neighbours, and to about 0.03 electron. In our tests such counts followed large changes of a gradient, but not always those of about 10%.", "The remaining notes are on the crystal's structure and ground state.", "The magnetic order is undecided, since the lowest states are too close to rank with confidence."]}, "run_times": {"this_property": ["r²SCAN+rVV10 single point with electric field gradients (24 atoms, 90 k-points, spin-polarised): 95 s on 16 vCPUs (Intel Xeon).", "r²SCAN+rVV10 single point (24 atoms, 90 k-points, spin-polarised): 97 s on 16 vCPUs (Intel Xeon).", "Together these used 51 vCPU-minutes."]}}